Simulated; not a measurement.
{"formula": "C10H16N2O3S4", "space_group": "C2/c", "property": "orbital make-up of the electronic states", "method": {"name": "r²SCAN+rVV10, with Löwdin's projections of the states", "program": "our DFT code", "known_error": "In our tests on 61 crystals, our DFT code and VASP agreed within 0.05 eV on a centre and 1 point on a share nine times in ten, but another choice of orbitals often changes a share by 10 to 60% of itself, and typically moves a centre by 0.1 eV, or by 0.3 for an early metal's d and 0.7 for a metal's p."}, "notes": ["Our DFT code projects the states on free atoms' orbitals, made orthogonal by Löwdin's method, and our own script averages over energy, so counts and shares are approximate.", "A shell's centre is the mean energy of the middle 80% of its filled states, over all its element's atoms, and its marks are the means around their 10% and 90% points. Its count includes its share of the bonds, so a formally empty shell has one too.", "Energies are from the valence-band top, and states are counted down to −12 eV. A shell may have gaps between its marks, so its centre is a mean and needn't be a level. Weight in a distant band can pull a mark far out, and the centre too.", "The shares of the highest filled and the lowest empty state are means over any states that are degenerate with them. Those within 0.3 eV can differ, since a flatter band nearby can outweigh that state.", "The rest of the states lies in shells that aren't named, such as most elements' outer s, or in no orbital, as between the atoms.", "The remaining notes are on the crystal's structure and ground state.", "In a crystal of molecules, the gap in r²SCAN+rVV10 was typically 35 to 45% narrower than by G₀W₀ in our tests."], "caution": "Some of these results are doubtful; see the notes after them.", "values": {"filled_shells": {"C 2p": {"electrons_per_atom": 2.8, "centre_eV": -5.46, "lower_mark_eV": -9.3, "upper_mark_eV": -2.1}, "H 1s": {"electrons_per_atom": 0.6, "centre_eV": -5.92, "lower_mark_eV": -9.9, "upper_mark_eV": -3.5}, "O 2p": {"electrons_per_atom": 4.7, "centre_eV": -5.43, "lower_mark_eV": -9.9, "upper_mark_eV": -2.6}, "N 2p": {"electrons_per_atom": 2.9, "centre_eV": -7.22, "lower_mark_eV": -11.1, "upper_mark_eV": -1.5}, "S 3p": {"electrons_per_atom": 4.1, "centre_eV": -2.8, "lower_mark_eV": -6.9, "upper_mark_eV": -0.3}}, "shares_within_0.3_eV_of_the_valence_band_top_percent": {"S 3p": 55, "C 2p": 29, "N 2p": 8, "H 1s": 4, "O 2p": 2, "the rest": 1}, "shares_within_0.3_eV_of_the_conduction_band_bottom_percent": {"C 2p": 47, "S 3p": 28, "N 2p": 9, "H 1s": 3, "O 2p": 1, "the rest": 11}, "shares_of_the_highest_filled_state_percent": {"S 3p": 47, "C 2p": 34, "N 2p": 10, "H 1s": 4, "O 2p": 4, "the rest": 1}, "shares_of_the_lowest_empty_state_percent": {"C 2p": 46, "S 3p": 27, "N 2p": 9, "H 1s": 4, "O 2p": 1, "the rest": 13}}, "structure": {"cell": {"a": 24.985, "b": 3.951, "c": 14.796, "beta": 104.6}, "sites": [["C", "8f", 0.0712, 0.0185, 0], ["C", "8f", 0.1101, 0.1318, 0.0875], ["C", "8f", 0.1251, 0.3799, 0.2364], ["C", "8f", 0.1658, 0.0953, 0.1157], ["C", "8f", 0.2042, 0.0492, 0.5635], ["H", "8f", 0.0181, 0.2194, 0.1769], ["H", "8f", 0.0323, 0.1779, 0.7738], ["H", "8f", 0.0423, 0.1665, 0.5155], ["H", "8f", 0.0467, 0.229, 0.9632], ["H", "8f", 0.0935, 0.0999, 0.4539], ["H", "8f", 0.184, 0.0611, 0.489], ["H", "8f", 0.2175, 0.3047, 0.5874], ["H", "8f", 0.2416, 0.105, 0.073], ["O", "4e", 0, 0.9723, 0.25], ["O", "8f", 0.0344, 0.3741, 0.1365], ["N", "8f", 0.0891, 0.2892, 0.1555], ["S", "8f", 0.1114, 0.4255, 0.8284], ["S", "8f", 0.1898, 0.2517, 0.2289]], "relaxed_in": "r²SCAN+rVV10", "starting_structure": "a measured one from the Crystallography Open Database"}, "ground_state": {"method": "r²SCAN+rVV10", "program": "our DFT code", "energy_above_hull_meV_per_atom": 243, "magnetic_order": "none"}, "notes_on_the_results": {"notes": ["What a shell has below the lowest energy that is counted, as in the 2s bands of N, O and F, is left out, so its count can be short. That limit may run through a band here, so the marks and centres of N 2p may depend on it.", "The remaining notes are on the crystal's structure and ground state.", "Its volume ends 9% smaller than in the measured structure from which it began. The calculation leaves out thermal and zero-point expansion."]}, "run_times": {"this_property": ["Our DFT code, r²SCAN+rVV10 single point with density of states (70 atoms, 147 k-points, 784-point k-mesh for the density of states): 8.9 min on 16 vCPUs (Intel Xeon)."]}}